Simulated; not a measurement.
{"step": "Al(CH3CH(CH2)CH3)(Me-amd)* → Al(CH3CH(CH2)CH3)* + Me-amd*", "abbreviations": {"CH3CH(CH2)CH3": "isobutyl, C4H9", "Me-amd": "N,N'-dimethylacetamidinate, C4H9N2"}, "face": "RuAl(110)", "about": "Part of a network of reactions for the thermal atomic layer deposition of RuAl on itself. The slab was cut from the crystal at rev-vdW-DF2's lattice (a = 2.993 Å), and is 6.3 Å thick, with its lowest 50% of atoms held and Al and Ru outermost. In rev-vdW-DF2 its surface energy is 42% above that of the lowest face that was tried, (100), at chemical potentials midway between those of the film's equilibria with its two neighbouring solids. In rev-vdW-DF2's tests of this slab with Cl, CO and an adatom, a finer k-mesh than the energies' moved an energy of adsorption by up to 0.007 eV (0.4%), a wider cell (where the site was the same) by 0.01 eV (0.6%), and more held layers by 0.05 eV (2.7%), where the percentages are of those energies' mean size. The clean slab has no moment in rev-vdW-DF2, but r²SCAN+rVV10 has a magnetic state that is 1 meV an atom lower, which isn't used.", "method": "Plane-wave PAW DFT in our DFT code. rev-vdW-DF2 made the structures and vibrations, from starts that learned potentials proposed, and r²SCAN+rVV10, optB88-vdW and RPBE are single points on those structures. optB88-vdW is close kin to rev-vdW-DF2, so their agreement shows little, and RPBE has no dispersion, so it binds large fragments too weakly. A star marks what is adsorbed. Each fragment is alone in its cell on a clean face, where a film that grows is crowded and rough. Energies are electronic, with no zero-point energy unless they say so. The slab is Al56Ru56, with its lowest 56 atoms held, in a cell of 1.77 nm² by 25 Å, with a dipole correction. Its k-mesh is 2×2 shifted for structures and 3×3 shifted for energies, which are extrapolated from a Gaussian smearing of 0.2 eV. Each energy had a search for lower electronic states. rev-vdW-DF2's also tested for a magnet, and the other methods have spin only where it found one. Wavenumbers are with the slab held still, so by the reduced mass the stretch of a bond to one of its atoms is too low, by up to about half where that atom is much the lighter. Reactants and products are each at their lowest found, and apart, from runs that aren't among those timed here. Atoms count as bonded within 1.22 times the sum of their covalent radii plus 0.1 Å, and hollows of different stacking aren't told apart.", "search": "The learned potential PET-MAD began 32 scans, and refined the lowest, which it also tried at 24 other places. Another learned potential climbed from 32 copies of the lowest tops. DFT tried 5 of the lowest paths, and a lower one may exist. Moves between sites and conformers are taken to be faster than the step. One calculator jumped between all these structures, which is the likely cause of any warning on its trajectory's energy.", "known_errors": ["Against 15 barriers of small molecules on Ru, Rh, Ir and NiAl, derived from measurements (three are those of functionals that match molecular beams, one of them RPBE), the mean absolute error was 0.41 eV (46% of the mean size) in rev-vdW-DF2, 0.50 (55%) in r²SCAN+rVV10, 0.35 (39%) in optB88-vdW and 0.16 (18%) in RPBE. On average rev-vdW-DF2 put the 7 from the gas 0.56 eV (77%) too low, the 5 splittings on the surface 0.29 eV (31%) too low and the 3 recombinations 0.28 eV (22%) too high. In rev-vdW-DF2, 29 differences between them of over 0.2 eV (0.87 on average) were 58% off, and 86% had the right sign. So rev-vdW-DF2 missed our pass mark (0.2 eV and 25%, with differences under 50% off and 85% right in sign). RPBE met it. Trends between faces are barely tested. No measured case had a halogen, a precursor or a large ligand, or was on Mo or a silicide.", "In all 26 whole reactions that were checked against tabulated enthalpies (of metal halides, carbonyls and RuO₄), all four methods put the way from the gaseous precursor to the film too far uphill, by a mean 1.6 to 1.9 eV a molecule (47% to 57% of the mean size). Their spread doesn't show this error, and how it's shared among the steps is unknown.", "A random 162 steps were searched again on PET-MAD alone, about three times as hard and from another seed. In rev-vdW-DF2 its top was over 0.1 eV lower (about 14% of a typical barrier) in 24, and that much higher in 11. Only 10 of the lower ones were converged saddles that lead to the products, and those were at most 0.5 eV lower.", "As a test of the program alone, VASP made r²SCAN+rVV10 single points on the same structures for 1099 steps of smaller fragments without spin. Its barriers differed from our DFT code's by a mean 0.004 eV (0.6% of their mean size), and by at most 0.03."], "outcome": "The top is a saddle that was converged on DFT's forces, with a negative curvature along its mode. DFT relaxations from its two sides gave the structures before and after it. Those could stop at 0.05 eV/Å, so either may be a shelf and no true minimum.", "top_above_the_reactants_eV": {"rev-vdW-DF2": 0.26, "r²SCAN+rVV10": 0.25, "optB88-vdW": 0.33, "RPBE": 0.37, "range": "0.12 eV, 40% of their mean size (0.08 eV without RPBE)"}, "reaction_energy_eV": {"rev-vdW-DF2": 0.08, "r²SCAN+rVV10": 0.13, "optB88-vdW": 0.17, "RPBE": -0.24, "range": "0.41 eV, 265% of their mean size (0.09 eV without RPBE)", "signs": "differ, but only by RPBE's"}, "rates": {"about": "By transition-state theory, at kT/h over the highest in free energy of the top and the two sides, with no tunnelling, diffusion or count of equivalent paths. Where two fragments meet, a constant is per site, and is to be multiplied by both coverages. The adsorbate's atoms vibrate harmonically on a rigid slab, with imaginary modes and those under 50 cm⁻¹ raised to that, which understates the entropy of what is loosely bound.", "°C": [200, 300, 400], "forward": {"rev-vdW-DF2_zero_point_change_to_the_top_eV": 0.03, "rev-vdW-DF2_prefactor_over_the_top_at_300_°C_per_s": "8.5e+11", "log10_rate_constant_per_s": {"rev-vdW-DF2": [8.9, 9.4, 9.8], "r²SCAN+rVV10": [9.0, 9.5, 9.9], "optB88-vdW": [8.2, 8.8, 9.3], "RPBE": [7.7, 8.5, 9.0], "range": [1.3, 1.0, 0.9], "range_without_RPBE": [0.8, 0.7, 0.6]}}, "backward": {"rev-vdW-DF2_zero_point_change_to_the_top_eV": -0.04, "rev-vdW-DF2_prefactor_over_the_top_at_300_°C_per_s": "7.3e+11", "log10_rate_constant_per_s": {"rev-vdW-DF2": [10.3, 10.6, 10.8], "r²SCAN+rVV10": [10.9, 11.1, 11.2], "optB88-vdW": [10.6, 10.8, 11.0], "RPBE": [5.7, 6.8, 7.6], "range": [5.2, 4.3, 3.6], "range_without_RPBE": [0.6, 0.5, 0.4]}}}, "in_rev-vdW-DF2": {"apart": {"Al(CH3CH(CH2)CH3)(Me-amd)*": "Al to 1 Al and 2 Ru; N to 1 Ru", "Al(CH3CH(CH2)CH3)*": "Al to 2 Al and 2 Ru", "Me-amd*": "N to 1 Ru (×2)"}, "along_the_path": {"before": {"eV_against_the_top_on_the_structures_mesh": -0.05, "parting_Al1–N19_Å": 2.1, "bonded": "Al to 2 Al and 2 Ru; N to 1 Al; N to 1 Ru"}, "top": {"eV_against_the_top_on_the_structures_mesh": 0.0, "parting_Al1–N19_Å": 2.56, "bonded": "Al to 2 Al and 2 Ru; N to 1 Al; N to 1 Al and 1 Ru"}, "after": {"eV_against_the_top_on_the_structures_mesh": -0.07, "parting_Al1–N19_Å": 3.13, "bonded": "Al to 2 Al and 2 Ru; N to 1 Al and 1 Ru (×2)"}}, "at_the_top": {"bonds_to_the_slab_Å": {"Al1–Ru(s)": [2.42, 2.54], "Al1–Al(s)": [2.81, 2.87], "N19–Al(s)": [2.04], "N25–Ru(s)": [2.2], "N25–Al(s)": [2.5]}, "own_bonds_Å": {"Al1–C2": 1.99, "C2–C5": 1.54, "C5–C7": 1.53, "C5–C11": 1.53, "C15–N19": 1.47, "N19–C20": 1.35, "C20–C21": 1.5, "C20–N25": 1.34, "N25–C26": 1.47}, "bader_charge_e": 0.31, "bader_charges_e": {"Al1": 1.83, "C2": -0.66, "C5": 0.09, "C7": 0.01, "C11": 0.01, "C15": 0.31, "N19": -1.36, "C20": 0.93, "C21": 0.02, "N25": -1.19, "C26": 0.31}, "work_function_eV": {"clean": 4.91, "with_it": 4.02}, "d_band_centre_of_the_bonded_atoms_when_clean_eV": -0.83, "largest_move_of_a_slab_atom_Å": 0.21, "wavenumbers_cm-1": "73i 22 48 62 70 92 95 105 107 147 159 172 200 219 222 235 240 241 274 281 310 340 346 362 398 481 518 536 593 600 637 786 788 896 936 941 944 994 998 1001 1015 1063 1072 1079 1101 1134 1148 1160 1182 1290 1315 1339 1344 1348 1360 1363 1378 1384 1392 1394 1411 1425 1426 1428 1435 1439 1443 1449 1460 2731 2765 2863 2892 2898 2909 2916 2918 2933 2943 2967 2973 2990 2994 2996 2997 3003 3076", "structure_Å": "Al1 0.00 0.00 1.93; C2 -0.17 0.20 3.91; H3 0.31 -0.68 4.39; H4 0.45 1.08 4.19; C5 -1.59 0.37 4.47; H6 -1.51 0.48 5.57; C7 -2.26 1.63 3.93; H8 -1.66 2.53 4.12; H9 -3.25 1.78 4.38; H10 -2.42 1.56 2.83; C11 -2.45 -0.87 4.19; H12 -3.45 -0.77 4.62; H13 -2.56 -1.03 3.10; H14 -1.98 -1.78 4.61; C15 1.81 -2.92 2.72; H16 1.18 -3.59 2.08; H17 1.26 -2.80 3.67; H18 2.77 -3.43 2.90; N19 1.96 -1.64 2.01; C20 2.63 -0.62 2.61; C21 3.40 -0.82 3.88; H22 4.47 -0.66 3.69; H23 3.27 -1.82 4.29; H24 3.09 -0.09 4.64; N25 2.58 0.58 2.00; C26 3.23 1.69 2.71; H27 4.23 1.44 3.07; H28 3.32 2.57 2.03; H29 2.60 2.04 3.55; Al(s) -1.01 1.83 -0.04; Al(s) 1.37 -1.58 0.06; Ru(s) 1.48 1.05 0.16; Ru(s) -1.15 -0.81 -0.03; Al(s) 3.92 0.11 -0.06"}}, "notes": ["Whatever has over nine atoms other than H is in a wider cell than the rest. Each energy is taken against its own cell's clean slab."], "run_times": ["a search for a fragment's poses with the learned potential PET-MAD (141 atoms): 1,001 s on 16 vCPUs (Intel Xeon).", "a search for a step's saddles with the learned potential PET-MAD (141 atoms): 2,600 s on 16 vCPUs (AMD EPYC).", "rev-vdW-DF2 search for a saddle and its ends in our DFT code, with the learned potential PET-MAD choosing the steps, 2 runs (141 atoms): 727 to 3,299 s each on 16 vCPUs (Intel Xeon).", "rev-vdW-DF2 relaxation of a slab in our DFT code (112 atoms): 59 s on 16 vCPUs (Intel Xeon).", "rev-vdW-DF2 single point on a slab in our DFT code, with a search for lower electronic states, 3 runs (112 to 141 atoms): 43 to 1,139 s each on 16 vCPUs (AMD EPYC, Intel Xeon).", "r²SCAN+rVV10 single point on a slab in our DFT code, with a search for lower electronic states, 2 runs (112 to 141 atoms): 177 to 413 s each on 16 vCPUs (AMD EPYC, Intel Xeon).", "optB88-vdW single point on a slab in our DFT code, with a search for lower electronic states, 2 runs (112 to 141 atoms): 109 to 302 s each on 16 vCPUs (AMD EPYC, Intel Xeon).", "RPBE single point on a slab in our DFT code, with a search for lower electronic states, 2 runs (112 to 141 atoms): 69 to 239 s each on 16 vCPUs (AMD EPYC, Intel Xeon).", "searches for saddles and their ends with a learned potential, and not DFT (141 atoms): 27 s on one shared H100.", "rev-vdW-DF2 force constants of an adsorbate by finite differences in our DFT code, 5 runs (141 atoms): 864 to 2,128 s each on 16 vCPUs (AMD EPYC, Intel Xeon)."]}